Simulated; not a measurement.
{"formula": "Sr8Ni3N8", "space_group": "C2/m", "property": "refractive index and optical absorption", "method": {"name": "r²SCAN by independent particles, moved to HSE06's gap, without excitons, local fields, phonons or spin–orbit coupling", "program": "dft", "known_error": "We have no test on magnets, and in our tests on 54 other crystals with direct gaps over 1.2 eV, it missed the refractive index measured below the gap by 3% on average."}, "notes": ["HSE06 can open a false gap in a magnetic chalcogenide, pnictide or intermetallic compound of V, Cr, Fe, Co or Ni that is really a metal, or make a real gap far too wide: in one of our tests three times the measured one.", "The onsets share the error of HSE06's gap. In our tests on 44 magnetic insulators of 3d metals, HSE06 missed the measured gap, mostly an edge of absorption, by 0.7 eV on average, and was usually too wide.", "The remaining notes are on the crystal's structure and ground state.", "r²SCAN can choose the wrong magnetic order, or give one to a crystal that really has none."], "caution": "Some of these results are doubtful; see the notes after them.", "structure": {"cell": {"a": 18.571, "b": 5.285, "c": 7.489, "beta": 105.54}, "sites": [["Sr", "4i", 0.097, 0, 0.4602], ["Sr", "4i", 0.17, 0, 0.9801], ["Sr", "4i", 0.3012, 0, 0.6792], ["Sr", "4i", 0.4699, 0, 0.2462], ["Ni", "2a", 0, 0, 0], ["Ni", "4i", 0.3115, 0, 0.2868], ["N", "4i", 0.0262, 0, 0.7938], ["N", "4i", 0.22, 0, 0.3345], ["N", "4i", 0.3234, 0, 0.0601], ["N", "4i", 0.3981, 0, 0.4956]], "relaxed_in": "r²SCAN", "starting_structure": "a calculated one from the Materials Project"}, "values": {"refractive_index_at_long_wavelengths": 2.58, "electronic_permittivity": 6.66, "refractive_index_at_589_nm": 2.92, "refractive_index_at_589_nm_by_polarisation": {"at 7° from b": 2.53, "at 6° from c": 2.95, "nearly perpendicular to the bc plane": 3.3}, "birefringence_at_long_wavelengths": 0.464, "birefringence_at_589_nm": 0.771, "abbe_number": null, "onset_of_direct_absorption_at_1_per_μm_eV": 1.43, "onset_above_band_gap_eV": 0.05, "onset_of_direct_absorption_at_10_per_μm_eV": 2.07, "direct_absorption_at_589_nm_per_μm": 12, "efficiency_of_an_ideal_solar_cell_0.5_μm_thick_by_direct_absorption_percent": 31.3}, "ground_state": {"method": "r²SCAN", "program": "dft", "energy_above_hull_meV_per_atom": 92, "magnetic_order": "antiferromagnetic"}, "notes_on_the_results": {"notes": ["Every transition is moved up by 1.01 eV, which makes the least direct gap 1.42 eV, as in HSE06. The band gap in HSE06 is 1.38 eV, and without phonons nothing is absorbed between the two.", "The transition across r²SCAN's least direct gap is forbidden or nearly so: its Kane energy 2|p|²/m is under 0.01 eV. The first transition at that point whose mean Kane energy is 1 eV or more lies 2.25 eV higher.", "Some polarisation reaches 1 per μm at 1.42 eV, and at 1.50 eV all of them do, a spread of 0.08 eV. The first polarisation lies at 23° from a and the last at 27° from b, 82° apart.", "Up to 8 eV, the mean ε₂, smoothed by 0.1 eV, has peaks of 2.1 at 1.6 eV, 3.3 at 2.3 eV, 7.7 at 3.8 eV and 5.0 at 5.9 eV.", "Light of 589 nm lies above the direct gap, so the index there is the real part of a complex one, which we haven't tested and which can change fast with the wavelength. The mean index doesn't rise from 656 nm to 486, where it is 2.90 and 2.75, so it has no Abbe number.", "Sunlight (AM1.5G) offers 33.7 mA/cm² above the band gap of 1.38 eV, of which a film 500 nm thick on a mirror, with no reflection at its front, absorbs 31.5. With only the radiative loss of a perfect absorber with that gap, a film's efficiency would be 31.3%. That is as uncertain as the absorption near the edge.", "The shift exceeds the gap that it corrects, so the strength of the absorption near the edge is uncertain. Where that absorption is strong, the index is uncertain too, even at long wavelengths. In a magnet one shift for all transitions is crude, and those within an ion's own shell, which colour many such crystals, are missing. Its magnetic order, with its orbitals, has less symmetry than the given structure, and so adds to any difference between polarisations. Domains, or warmth, would average that part out.", "The remaining notes are on the crystal's structure and ground state.", "Against the structure on which the magnetic orders were first compared, the lowest one's relaxation shifts atoms by up to 0.04 Å.", "Without a U, the gap in r²SCAN of a compound with moments on an open d shell can be several times too narrow."]}, "run_times": {"this_property": ["HSE06 single point with band energies (38 atoms, 12 k-points, bands at 7 k-points, spin-polarised): 1.8 min on 32 vCPUs (Intel Xeon).", "r²SCAN single point with independent-particle optics (38 atoms, 60 k-points, 422 bands, k·p interpolation between the k-points, spin-polarised): 8.1 min on 16 vCPUs (Intel Xeon).", "r²SCAN single point with independent-particle optics (38 atoms, 60 k-points, 1 k-point for the optics, 155 empty bands, spin-polarised): 96 s on 16 vCPUs (AMD EPYC).", "Together these used 3.5 vCPU-hours."]}}